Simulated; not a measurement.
{"formula": "V2Mo", "space_group": "Fmmm", "property": "electric field gradients and quadrupole couplings", "method": {"name": "r²SCAN", "program": "dft", "known_error": "In our tests on 74 crystals, 83 quadrupole couplings of various elements lay typically 10% from the measured ones, and within 25% four times in five, though small ones can be far off."}, "notes": ["The gradients are for atoms at rest. Vzz is the tensor's principal value of largest size. A coupling is the size of eQVzz/h, for the isotope's tabulated quadrupole moment Q (Stone, IAEA, INDC(NDS)-0833, 2021)."], "caution": "Some of these results are doubtful; see the notes after them.", "structure": {"cell": {"a": 3.051, "b": 4.405, "c": 12.518}, "sites": [["V", "8i", 0, 0, 0.3299], ["Mo", "4a", 0, 0, 0]], "relaxed_in": "r²SCAN", "starting_structure": "a calculated one, made by putting other elements into a structure from the Materials Project or the Crystallography Open Database and relaxing it with the learned potential PET-OMat"}, "values": {"sites": {"V": {"Vzz_1e21_V_per_m2": -0.16, "asymmetry": 0.99, "isotope": "51V", "quadrupole_coupling_size_MHz": 0.195, "highest_NQR_line_MHz": 0.037}, "Mo": {"Vzz_1e21_V_per_m2": -2.57, "asymmetry": 0.17, "isotope": "95Mo", "quadrupole_coupling_size_MHz": 1.37, "highest_NQR_line_MHz": 0.408}}}, "ground_state": {"method": "r²SCAN", "program": "dft", "energy_above_hull_meV_per_atom": 34, "magnetic_order": "none"}, "notes_on_the_results": {"notes": ["By Löwdin's projections, V's d orbitals hold 3.98 electrons, and dxy + dx²−y² − (dxz + dyz)/2 − dz² is 0.00, with z along the axis of Vzz. These counts move charge from anions to cations, so they compare only between sites with like neighbours, and to about 0.03 electron. A positive imbalance makes Vzz more positive, but uneven p orbitals, which aren't counted, often outweigh it.", "At Mo, a coarser mesh of k-points may change the gradient by up to a quarter, or by 0.04 × 10²¹ V/m² where it is small.", "Where the asymmetry is near 1, Vzz's sign and axis say little.", "The remaining notes are on the crystal's structure and ground state.", "Another structure of this formula, one from Alexandria in space group C2/m, lies 23 meV per atom below the crystal."]}, "run_times": {"this_property": ["r²SCAN single point with electric field gradients (3 atoms, 24,300 k-points): 14 s on 16 vCPUs (AMD EPYC).", "r²SCAN single point with electric field gradients (3 atoms, 9,477 k-points): 47 s on 4 vCPUs (Intel Xeon).", "r²SCAN single point (3 atoms, 5,184 k-points): 47 s on 4 vCPUs (Intel Xeon).", "Together these used 10 vCPU-minutes."]}}